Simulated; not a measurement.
{"formula": "MgSO4", "space_group": "Cmcm", "property": "shifts of the vibrations at Γ with pressure", "method": {"name": "harmonic modes at Γ, from force constants by perturbation theory in r²SCAN, in cells with 2% less and more volume, with the shape and atoms relaxed", "program": "The DFT code, with our own scripts for the modes and their slopes", "known_error": "In our tests on 14 insulators without moments, half of 62 measured slopes, all under 10 cm⁻¹ per GPa, were met within 0.4, and nine in ten within 1.1."}, "notes": ["A Grüneisen parameter is −d ln ν/d ln V, and a slope is that times the frequency over the bulk modulus, both at zero pressure and 0 K.", "In our tests, two codes' Grüneisen parameters differed by up to 0.15 for lines above 170 cm⁻¹, and mostly by up to 0.4 for those from 90 to 150, and none under 90 was compared. For a line near 90 cm⁻¹ that pressure softens fast, they were −5.9 and −4.4.", "Polar modes are taken at their transverse frequencies.", "The remaining notes are on the crystal's structure and ground state.", "The gap in r²SCAN is typically 20 to 30% too narrow, by our tests."], "values": {"highest_mode_slope_cm-1_per_GPa": 4.9, "highest_mode_gruneisen_parameter": 0.27, "least_gruneisen_parameter_of_modes_from_50_cm-1": 0.14, "modes": [{"frequency_cm-1": 155, "symmetry": "B3g", "allowed_in": "Raman", "gruneisen_parameter": 1.1, "slope_cm-1_per_GPa": 2.3, "kinetic_energy_and_motion": "O 72%, S 28%; shifts SO₄ groups"}, {"frequency_cm-1": 159, "symmetry": "B3u", "allowed_in": "infrared", "gruneisen_parameter": 0.5, "slope_cm-1_per_GPa": 1.0, "kinetic_energy_and_motion": "O 90%; turns SO₄ groups"}, {"frequency_cm-1": 177, "symmetry": "B1g", "allowed_in": "Raman", "gruneisen_parameter": 1.76, "slope_cm-1_per_GPa": 4.4, "kinetic_energy_and_motion": "O 91%; turns SO₄ groups"}, {"frequency_cm-1": 183, "symmetry": "B1u", "allowed_in": "infrared", "gruneisen_parameter": 0.7, "slope_cm-1_per_GPa": 1.8, "kinetic_energy_and_motion": "O 71%, Mg 28%; turns SO₄ groups"}, {"frequency_cm-1": 195, "symmetry": "Au", "allowed_in": "neither Raman nor infrared", "gruneisen_parameter": 0.53, "slope_cm-1_per_GPa": 1.4, "kinetic_energy_and_motion": "Mg 62%, O 38%"}, {"frequency_cm-1": 206, "symmetry": "Ag", "allowed_in": "Raman", "gruneisen_parameter": 1.11, "slope_cm-1_per_GPa": 3.2, "kinetic_energy_and_motion": "O 69%, S 31%; shifts SO₄ groups"}, {"frequency_cm-1": 228, "symmetry": "Au", "allowed_in": "neither Raman nor infrared", "gruneisen_parameter": 3.32, "slope_cm-1_per_GPa": 10.6, "kinetic_energy_and_motion": "O 62%, Mg 38%; turns SO₄ groups"}, {"frequency_cm-1": 239, "symmetry": "B1g", "allowed_in": "Raman", "gruneisen_parameter": 1.28, "slope_cm-1_per_GPa": 4.3, "kinetic_energy_and_motion": "O 77%, S 23%; shifts SO₄ groups"}, {"frequency_cm-1": 249, "symmetry": "B1u", "allowed_in": "infrared", "gruneisen_parameter": 3.23, "slope_cm-1_per_GPa": 11.3, "kinetic_energy_and_motion": "Mg 84%; stretches Mg–O"}, {"frequency_cm-1": 271, "symmetry": "B3u", "allowed_in": "infrared", "gruneisen_parameter": 2.79, "slope_cm-1_per_GPa": 10.6, "kinetic_energy_and_motion": "Mg 66%, O 33%; stretches Mg–O"}, {"frequency_cm-1": 281, "symmetry": "B2g", "allowed_in": "Raman", "gruneisen_parameter": 1.86, "slope_cm-1_per_GPa": 7.3, "kinetic_energy_and_motion": "O 100%; turns SO₄ groups"}, {"frequency_cm-1": 301, "symmetry": "B3g", "allowed_in": "Raman", "gruneisen_parameter": 1.43, "slope_cm-1_per_GPa": 6.1, "kinetic_energy_and_motion": "O 90%; turns SO₄ groups"}, {"frequency_cm-1": 341, "symmetry": "B2u", "allowed_in": "infrared", "gruneisen_parameter": 1.37, "slope_cm-1_per_GPa": 6.5, "kinetic_energy_and_motion": "Mg 82%, O 18%; stretches Mg–O"}, {"frequency_cm-1": 392, "symmetry": "B1u", "allowed_in": "infrared", "gruneisen_parameter": 1.11, "slope_cm-1_per_GPa": 6.1, "kinetic_energy_and_motion": "Mg 64%, O 36%; stretches Mg–O"}, {"frequency_cm-1": 422, "symmetry": "B2u", "allowed_in": "infrared", "gruneisen_parameter": 0.67, "slope_cm-1_per_GPa": 4.0, "kinetic_energy_and_motion": "Mg 85%; stretches Mg–O"}, {"frequency_cm-1": 461, "symmetry": "Ag", "allowed_in": "Raman", "gruneisen_parameter": 0.14, "slope_cm-1_per_GPa": 0.9, "kinetic_energy_and_motion": "O 100%; bends SO₄ groups"}, {"frequency_cm-1": 481, "symmetry": "Au", "allowed_in": "neither Raman nor infrared", "gruneisen_parameter": 0.82, "slope_cm-1_per_GPa": 5.6, "kinetic_energy_and_motion": "O 100%; bends SO₄ groups"}, {"frequency_cm-1": 489, "symmetry": "B2u", "allowed_in": "infrared", "gruneisen_parameter": 0.53, "slope_cm-1_per_GPa": 3.6, "kinetic_energy_and_motion": "O 89%; bends SO₄ groups"}, {"frequency_cm-1": 495, "symmetry": "B2g", "allowed_in": "Raman", "gruneisen_parameter": 0.59, "slope_cm-1_per_GPa": 4.1, "kinetic_energy_and_motion": "O 100%; bends SO₄ groups"}, {"frequency_cm-1": 602, "symmetry": "B3u", "allowed_in": "infrared", "gruneisen_parameter": 0.27, "slope_cm-1_per_GPa": 2.2, "kinetic_energy_and_motion": "O 70%, S 26%; bends SO₄ groups"}, {"frequency_cm-1": 607, "symmetry": "B2u", "allowed_in": "infrared", "gruneisen_parameter": 0.14, "slope_cm-1_per_GPa": 1.2, "kinetic_energy_and_motion": "O 71%, S 27%; bends SO₄ groups"}, {"frequency_cm-1": 608, "symmetry": "B1g", "allowed_in": "Raman", "gruneisen_parameter": 0.22, "slope_cm-1_per_GPa": 1.9, "kinetic_energy_and_motion": "O 76%, S 24%; bends SO₄ groups"}, {"frequency_cm-1": 610, "symmetry": "Ag", "allowed_in": "Raman", "gruneisen_parameter": 0.14, "slope_cm-1_per_GPa": 1.2, "kinetic_energy_and_motion": "O 75%, S 25%; bends SO₄ groups"}, {"frequency_cm-1": 672, "symmetry": "B1u", "allowed_in": "infrared", "gruneisen_parameter": 0.23, "slope_cm-1_per_GPa": 2.2, "kinetic_energy_and_motion": "O 72%, S 24%; bends SO₄ groups"}, {"frequency_cm-1": 686, "symmetry": "B3g", "allowed_in": "Raman", "gruneisen_parameter": 0.32, "slope_cm-1_per_GPa": 3.1, "kinetic_energy_and_motion": "O 83%, S 17%; bends SO₄ groups"}, {"frequency_cm-1": 1000, "symmetry": "B2u", "allowed_in": "infrared", "gruneisen_parameter": 0.35, "slope_cm-1_per_GPa": 5.0, "kinetic_energy_and_motion": "O 91%; stretches S–O"}, {"frequency_cm-1": 1001, "symmetry": "Ag", "allowed_in": "Raman", "gruneisen_parameter": 0.35, "slope_cm-1_per_GPa": 4.9, "kinetic_energy_and_motion": "O 91%; stretches S–O"}, {"frequency_cm-1": 1012, "symmetry": "B1g", "allowed_in": "Raman", "gruneisen_parameter": 0.33, "slope_cm-1_per_GPa": 4.7, "kinetic_energy_and_motion": "O 56%, S 44%; stretches S–O antisymmetrically"}, {"frequency_cm-1": 1036, "symmetry": "B3u", "allowed_in": "infrared", "gruneisen_parameter": 0.33, "slope_cm-1_per_GPa": 4.7, "kinetic_energy_and_motion": "O 53%, S 46%; stretches S–O antisymmetrically"}, {"frequency_cm-1": 1147, "symmetry": "Ag", "allowed_in": "Raman", "gruneisen_parameter": 0.21, "slope_cm-1_per_GPa": 3.4, "kinetic_energy_and_motion": "O 65%, S 35%; stretches S–O antisymmetrically"}, {"frequency_cm-1": 1160, "symmetry": "B2u", "allowed_in": "infrared", "gruneisen_parameter": 0.21, "slope_cm-1_per_GPa": 3.4, "kinetic_energy_and_motion": "O 65%, S 34%; stretches S–O antisymmetrically"}, {"frequency_cm-1": 1205, "symmetry": "B1u", "allowed_in": "infrared", "gruneisen_parameter": 0.28, "slope_cm-1_per_GPa": 4.8, "kinetic_energy_and_motion": "O 59%, S 41%; stretches S–O antisymmetrically"}, {"frequency_cm-1": 1276, "symmetry": "B3g", "allowed_in": "Raman", "gruneisen_parameter": 0.27, "slope_cm-1_per_GPa": 4.9, "kinetic_energy_and_motion": "O 56%, S 44%; stretches S–O antisymmetrically"}], "bulk_modulus_GPa": 71, "percent_change_of_axes_for_1_percent_of_volume": {"a": 0.11, "b": 0.35, "c": 0.54}}, "measured": ["Measured: bulk modulus 64.11 GPa (neutron powder diffraction to 6.4 GPa at room temperature)."], "structure": {"cell": {"a": 5.184, "b": 7.899, "c": 6.464}, "sites": [["Mg", "4a", 0, 0, 0], ["S", "4c", 0, 0.351, 0.25], ["O", "8f", 0, 0.2493, 0.0621], ["O", "8g", 0.2346, 0.4622, 0.25]], "relaxed_in": "r²SCAN", "starting_structure": "a measured one from the Crystallography Open Database"}, "ground_state": {"method": "r²SCAN", "program": "dft", "energy_above_hull_meV_per_atom": 0, "magnetic_order": "none"}, "notes_on_the_results": {"notes": ["A separate calculation of its harmonic spectrum, by frozen waves, found no imaginary mode at its own wavevectors."]}, "run_times": {"this_property": ["r²SCAN relaxation in a fixed cell, 6 runs (12 atoms, 320 k-points): from 7 s (2 steps) to 11 s (5 steps) on 16 vCPUs (AMD EPYC), summing to 57 s.", "r²SCAN DFPT Γ-point phonons with their ground state, 3 runs (12 atoms, 72 k-points): 13 to 14 s each on 16 vCPUs (AMD EPYC), summing to 40 s.", "Together these used 26 vCPU-minutes."]}}